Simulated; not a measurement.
{"formula": "K2AuH3", "space_group": "C2/c", "property": "Bader charges", "method": {"name": "r²SCAN, with Bader's analysis of the density", "program": "our DFT code", "known_error": "In our tests on over 100 crystals, our DFT code's and VASP's mean charges of an element differed by 0.01 e in the median, and by about 0.3 e at most, in perchlorates, where our DFT code's match a calculation with all the electrons."}, "notes": ["Sites are numbered by element in the order of the structure's list, and are given only where an element's atoms differ by 0.05 e or more.", "A Bader charge is not an oxidation state: in a salt it's usually smaller, and in an alloy it also counts how the atoms share the space.", "Our own script averages the atoms' charges, and gives any maximum of the density on a bond between two like atoms of a non-metal or metalloid to those atoms.", "The values leave out spin–orbit coupling.", "The remaining notes are on the crystal's structure and ground state.", "The gap in r²SCAN is typically 20 to 30% too narrow, by our tests."], "values": {"mean_charges_e": {"K": 0.8, "Au": -0.32, "H": -0.42}, "charges_of_unlike_sites_e": {"H1": -0.54, "H2": -0.36}, "mean_basin_volumes_Å3": {"K": 23.5, "Au": 33.1, "H": 13.2}}, "structure": {"cell": {"a": 10.825, "b": 6.853, "c": 7.443, "beta": 119.96}, "sites": [["K", "8f", 0.1636, 0.1706, 0.1851], ["Au", "4e", 0, 0.5586, 0.25], ["H", "4e", 0, 0.8403, 0.25], ["H", "8f", 0.166, 0.4922, 0.9356]], "relaxed_in": "r²SCAN", "starting_structure": "a calculated one from the Alexandria database"}, "ground_state": {"method": "r²SCAN", "program": "our DFT code", "energy_above_hull_meV_per_atom": 36, "magnetic_order": "none"}, "run_times": {"this_property": ["Our DFT code, r²SCAN single point with Bader charges (12 atoms, 160 k-points): 31 s on 4 vCPUs (Intel Xeon)."]}}